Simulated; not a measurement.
{"formula": "Mg10PtBi4", "space_group": "I4/m", "property": "refractive index and optical absorption", "method": {"name": "r²SCAN+rVV10 by independent particles, moved to HSE06's gap, without excitons, local fields, phonons or spin–orbit coupling", "program": "dft", "known_error": "In our test on PbTe, whose gap spin–orbit coupling nearly closes, this method falsely made it a solar cell of 28% efficiency."}, "notes": ["The onsets share the error of HSE06's gap. In our tests on nine compounds of Pd, Pt or Ir without moments, none an oxide, fluoride or chloride, HSE06 missed the measured gap by 0.3 eV on average, either way.", "The remaining notes are on the crystal's structure and ground state.", "The ground state's two gaps alone don't show whether spin–orbit coupling has inverted the bands.", "Without spin–orbit coupling, the gap in r²SCAN+rVV10 of a compound of Pb, Bi or Po can be far wider than the real one, as it is in PbTe and Bi₂Te₃.", "With spin–orbit coupling a gap in r²SCAN+rVV10 is usually too narrow, unless the bands are inverted, so it needn't be nearer the real one than the gap without."], "caution": "Some of these results are doubtful; see the notes after them.", "structure": {"cell": {"a": 10.773, "c": 6.84}, "sites": [["Mg", "4d", 0, 0.5, 0.25], ["Mg", "16i", 0.0894, 0.1776, 0.2209], ["Pt", "2a", 0, 0, 0], ["Bi", "8h", 0.1989, 0.4014, 0]], "relaxed_in": "r²SCAN+rVV10", "starting_structure": "a calculated one from the Alexandria database"}, "values": {"refractive_index_at_long_wavelengths": 4.29, "electronic_permittivity": 18.4, "refractive_index_at_589_nm": 4.11, "refractive_index_at_589_nm_by_polarisation": {"across c": 4.05, "along c": 4.24}, "birefringence_at_long_wavelengths": 0.008, "birefringence_at_589_nm": 0.19, "abbe_number": null, "onset_of_direct_absorption_at_1_per_μm_eV": 0.82, "onset_above_band_gap_eV": 0.21, "onset_of_direct_absorption_at_10_per_μm_eV": 1.34, "direct_absorption_at_589_nm_per_μm": 63, "efficiency_of_an_ideal_solar_cell_0.5_μm_thick_by_direct_absorption_percent": 17.5}, "ground_state": {"method": "r²SCAN+rVV10", "program": "dft", "energy_above_hull_meV_per_atom": 0, "magnetic_order": "none"}, "notes_on_the_results": {"notes": ["Spin–orbit coupling takes much of HSE06's gap, so this spectrum, which lacks it, may be far from the real one.", "Every transition is moved up by 0.06 eV, which makes the least direct gap 0.65 eV, as in HSE06. The band gap in HSE06 is 0.61 eV, and without phonons nothing is absorbed between the two.", "The transition across r²SCAN+rVV10's least direct gap, at Γ, is allowed: its Kane energy 2|p|²/m is 14.20 eV, as a mean over polarisations (14 across c and 15 along c). That is summed over the 3 transitions within about 0.03 eV of the lowest.", "Up to 8 eV, the mean ε₂, smoothed by 0.1 eV, has peaks of 24 at 1.7 eV and 25 at 3.5 eV.", "Light of 589 nm lies above the direct gap, so the index there is the real part of a complex one, which we haven't tested and which can change fast with the wavelength. The mean index doesn't rise from 656 nm to 486, where it is 4.46 and 3.06, so it has no Abbe number.", "Sunlight (AM1.5G) offers 62.0 mA/cm² above the band gap of 0.61 eV, of which a film 500 nm thick on a mirror, with no reflection at its front, absorbs 56.5. With only the radiative loss of a perfect absorber with that gap, a film's efficiency would be 17.5%.", "Spin–orbit coupling, which is left out, narrows the least direct gap by 0.47 eV, and may move the onsets by as much. A solar cell's efficiency could be far from this one.", "Spin–orbit coupling may invert these bands, which would make this spectrum's edge false."]}, "run_times": {"this_property": ["HSE06 single point with band energies (15 atoms, 45 k-points, bands at 7 k-points): 19 s on 16 vCPUs (AMD EPYC).", "r²SCAN+rVV10 single point with independent-particle optics (15 atoms, 96 k-points, 48-point k-mesh for the optics, 166 bands, k·p interpolation between the k-points): 81 s on 4 vCPUs (AMD EPYC).", "r²SCAN+rVV10 single point with independent-particle optics (15 atoms, 96 k-points, 1 k-point for the optics, 28 empty bands): 39 s on 4 vCPUs (AMD EPYC).", "Together these used 13 vCPU-minutes."]}}